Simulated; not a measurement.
{"formula": "Ce4ZrO10", "space_group": "R-3m", "property": "band gap", "method": {"name": "HSE06, without phonons or spin–orbit coupling, but for the values that name the coupling", "program": "dft", "known_error": "In our three tests on gaps that end in an empty f level, HSE06 without spin–orbit coupling lay 0 to 1.1 eV above the measured optical gap."}, "notes": ["HSE06's band edges were sought on its k-mesh, at points where the ground state's bands lie at or near their edges, and where its own levels pointed to a narrower gap. So a place that symmetry doesn't fix is usually taken from those bands, and is only rough.", "Coordinates of k are in the reciprocal axes of the conventional cell."], "values": {"band_gap_eV": 3.32, "gap_type": "indirect", "valence_top_at": "near k = (0.33, 0.33, 0)", "conduction_bottom_at": "zone-boundary point k = (0, 0.5, 1)", "least_direct_gap_eV": 3.38, "least_direct_gap_at": "near k = (0.33, 0.33, 0)", "band_gap_with_spin_orbit_eV": 3.25}, "structure": {"cell": {"a": 3.806, "c": 46.314}, "sites": [["Ce", "6c", 0, 0, 0.201], ["Ce", "6c", 0, 0, 0.397], ["Zr", "3a", 0, 0, 0], ["O", "6c", 0, 0, 0.0461], ["O", "6c", 0, 0, 0.1496], ["O", "6c", 0, 0, 0.2525], ["O", "6c", 0, 0, 0.347], ["O", "6c", 0, 0, 0.4485]], "relaxed_in": "r²SCAN", "starting_structure": "a calculated one from the Materials Project"}, "ground_state": {"method": "r²SCAN", "program": "dft", "energy_above_hull_meV_per_atom": 29, "band_gap_eV": 2.03, "magnetic_order": "none"}, "notes_on_the_results": {"notes": ["The gap with spin–orbit coupling is HSE06's, less the 0.07 eV that the coupling takes from the gap in r²SCAN on this structure."]}, "run_times": {"this_property": ["HSE06 single point with band energies (15 atoms, 64 k-points, bands at 5 k-points): 93 s on 16 vCPUs (AMD EPYC).", "r²SCAN+SOC single point with band energies (15 atoms, 64 k-points, with a search for the band edges over many further k-points): 20 s on 16 vCPUs (Intel Xeon).", "Together these used 30 vCPU-minutes.", "Of these, the runs added for a study of the band edges with spin–orbit coupling (methods run: r²SCAN+SOC) used 5.3 vCPU-minutes.", "A calculation may also rest on runs that weren't added for it."]}}